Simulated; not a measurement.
{"formula": "Sr4OCl6", "space_group": "P6_3mc", "property": "second-order optical susceptibility", "method": {"name": "r²SCAN perturbation theory to third order, for the electrons at low frequency with the ions held, on the structure from r²SCAN+rVV10", "program": "The DFT code, with our own scripts for the figures over directions", "known_error": "In our tests on 17 crystals with gaps over 1.5 eV in r²SCAN, a main entry was typically 15% from the one measured with infrared light and at worst 3 times it, in NaNO₂, and small entries were far rougher."}, "notes": ["The response has local fields but no excitons, and keeps r²SCAN's own gap, which is about 5.5 eV on its k-mesh, though a mesh can miss the band edges.", "d is half of χ⁽²⁾, in Voigt's notation with x along a and z along c. Symmetry, and Kleinman's at low frequency, gives the entries that aren't listed, and all change sign in the inverted crystal.", "A powder's d is Kurtz and Perry's root mean square over orientations, which ignores phase matching. The largest d is a size, without its sign.", "Miller's ratio is the powder's d over the cube of the mean linear susceptibility.", "The remaining notes are on the crystal's structure and ground state.", "The gap of a halide in r²SCAN+rVV10 is typically 25 to 35% too narrow, by our tests."], "structure": {"cell": {"a": 9.436, "c": 7.162}, "sites": [["Sr", "2b", "1/3", "2/3", 0], ["Sr", "6c", 0.1964, 0.8036, 0.4313], ["O", "2b", "1/3", "2/3", 0.3271], ["Cl", "6c", 0.1401, 0.8599, 0.0387], ["Cl", "6c", 0.4672, 0.5328, 0.7196]], "relaxed_in": "r²SCAN+rVV10", "starting_structure": "a measured one from the Crystallography Open Database"}, "values": {"powder_d_pm_per_V": 0.08, "largest_d_with_pump_and_harmonic_polarised_alike_pm_per_V": 0.18, "light_polarised_for_that_d": "along c", "d_pm_per_V": {"d33": 0.18, "d31": -0.05}, "refractive_indices_for_light_polarised": {"across c": 1.716, "along c": 1.725}, "miller_ratio_pm_per_V": 0.01}, "ground_state": {"method": "r²SCAN+rVV10", "program": "dft", "energy_above_hull_meV_per_atom": 0, "magnetic_order": "none"}, "run_times": {"this_property": ["r²SCAN DFPT Raman tensors and χ⁽²⁾ with their ground state (22 atoms, 12 k-points, further k-points of its own for the field's response): 2.3 min on 16 vCPUs (Intel Xeon)."]}}